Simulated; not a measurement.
{"formula": "CsKSnTe2Se", "space_group": "P-1", "property": "electric field gradients and quadrupole couplings", "method": {"name": "r²SCAN+rVV10", "program": "dft", "known_error": "In our tests on 74 crystals, 83 quadrupole couplings of various elements lay typically 10% from the measured ones, and within 25% four times in five, though small ones can be far off."}, "notes": ["The gradients are for atoms at rest. Vzz is the tensor's principal value of largest size. A coupling is the size of eQVzz/h, for the isotope's tabulated quadrupole moment Q (Stone, IAEA, INDC(NDS)-0833, 2021). A site's number counts its element's sites in the structure's order.", "Spin–orbit coupling is left out, which can move the gradients at and beside Sn and Te. In our tests it moved some heavy elements' by next to nothing, and Bi's in Bi₂Se₃ by over half.", "The remaining notes are on the crystal's structure and ground state.", "The gap in r²SCAN+rVV10 is typically 20 to 30% too narrow, by our tests."], "caution": "Some of these results are doubtful; see the notes after them.", "structure": {"cell": {"a": 7.404, "b": 8.021, "c": 9.32, "alpha": 76.67, "beta": 75.02, "gamma": 65.46}, "sites": [["Cs", "2i", 0.1723, 0.4719, 0.1634], ["K", "2i", 0.3902, 0.7714, 0.4058], ["Sn", "2i", 0.1514, 0.9313, 0.801], ["Te", "2i", 0.1504, 0.191, 0.5585], ["Te", "2i", 0.2487, 0.007, 0.0502], ["Se", "2i", 0.3314, 0.5999, 0.7661]], "relaxed_in": "r²SCAN+rVV10", "starting_structure": "a calculated one from the Open Quantum Materials Database"}, "values": {"sites": {"Cs": {"Vzz_1e21_V_per_m2": -5.29, "asymmetry": 0.82, "isotope": "133Cs", "quadrupole_coupling_size_MHz": 0.439, "highest_NQR_line_MHz": 0.087}, "K": {"Vzz_1e21_V_per_m2": -0.39, "asymmetry": 0.98, "isotope": "39K", "quadrupole_coupling_size_MHz": 0.574, "highest_NQR_line_MHz": 0.33}, "Sn": {"Vzz_1e21_V_per_m2": 11.9, "asymmetry": 0.81}, "Te1": {"Vzz_1e21_V_per_m2": 63.0, "asymmetry": 0.1}, "Te2": {"Vzz_1e21_V_per_m2": -49.0, "asymmetry": 0.53}, "Se": {"Vzz_1e21_V_per_m2": 37.3, "asymmetry": 0.08}}}, "ground_state": {"method": "r²SCAN+rVV10", "program": "dft", "energy_above_hull_meV_per_atom": 19, "magnetic_order": "none"}, "notes_on_the_results": {"notes": ["Where the asymmetry is near 1, Vzz's sign and axis say little."]}, "run_times": {"this_property": ["r²SCAN+rVV10 single point with electric field gradients (12 atoms, 90 k-points): 17 s on 16 vCPUs (Intel Xeon)."]}}